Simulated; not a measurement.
{"property": "hyperfine couplings of a paramagnetic defect, as ESR and ENDOR would see them", "host": "β-Si₃N₄", "formula": "Si3N4", "defect": "Ge on a site of N", "symbol": "Ge_N", "charge": 2, "spin_S": "1/2", "lies_on": "site 1 of N's 2 kinds (3 Si at a mean 1.73 Å in the crystal)", "method": "Every coupling is calculated by DFT, and not measured, in the plane-wave PAW program VASP 6.6.1 (a patched build), with the tensors as in Szász, Hornos, Marsman and Gali (Phys. Rev. B 88, 075202). Each is under its method's name: the screened hybrid HSE06; DD-PBE0, an unscreened hybrid with a share of 1/ε∞ = 0.248 of exact exchange (with ε∞ from r²SCAN in our DFT code); the meta-GGA r²SCAN; or the GGA PBEsol. With less exact exchange a trapped carrier tends to spread further. The cell has 168 sites, on r²SCAN's lattice from our DFT code, with the Γ point alone, a cutoff of 400 eV and the PAW files Ge_d_GW, N and Si_GW. The starting structure and the spin came from an earlier search over sites, shapes and spins, in r²SCAN and HSE06 in our DFT code. HSE06 relaxed it at that spin, aiming at forces under 0.05 eV/Å. Each method was then made self-consistent at that one structure and spin, from HSE06's orbitals. The contact term includes VASP's perturbative term for the core's polarisation at N, which VASP finds with a GGA's potential in every method. It leaves out the frozen core's polarisation at Ge and Si. The calculation is scalar-relativistic, with no spin–orbit coupling, and so has no g shift and no orbital term. It has no vibrations either. Nuclear spins, moments and abundances are from EasySpin's table, after Stone (IAEA INDC(NDS)-0658 and 0650).", "lab_check": "For nuclei other than transition-metal guests' own, the method passed its check against 73 measured couplings of 45 centres: HSE06's median error in a coupling's size was 7%, with 65 within 30%. DD-PBE0's was 7%, r²SCAN's 10% and PBEsol's 19%. HSE06's median error in 16 measured quadrupole couplings' sizes was 8%, and 58 of 71 centres had the point group of their source's model. Signs weren't checked, and many of the measured values were read from abstracts or from others' tables. Another 8 measured centres have no finished calculation.", "known_error": "In tests in HSE06 on a few centres, the largest coupling of the atom with the most spin changed by up to 7% in a cell twice as large (5 centres, in SiC, AlN, Si₃N₄ and HfO₂), by up to 3% with a higher cutoff and finer grids (9 centres), and by under 1% when relaxed further (10). In the first two of those tests, weaker couplings changed by up to 11% and 6%. All of those were at the Γ point. For five more centres in smaller cells of InGaZnO₄, In₂O₃ and ZnO, three of them at a mean-value point, the higher cutoff and finer grids changed none by over 4%. In narrower gaps the spin reaches further, and the errors are larger: for Se⁺ in Si, in PBEsol, 512 sites on a mesh changed the nearest Si's coupling by about 20%, and a weaker one by over a factor of two. Each PAW file was tested on a few small radicals or free ions, against all-electron X2C in PySCF in the same functional, with the coupling's operator by our own code. Each isotope below has VASP's error in a for the worst test with s-like spin, and for the worst with pure p or d spin, whose a comes from polarisation alone, where there was such a test. Those errors are percentages of the all-electron HSE06 value, and a positive one lies on the side away from zero. With p or d spin, much of r²SCAN's and PBEsol's difference from HSE06 in a is this error in the core's treatment, so b and the atoms' spins compare the functionals more fairly. The field gradients weren't tested in that way. Quadrupole couplings of B, Zn, Ga, Ge and In may be somewhat off. Searching 47 defects again, with three times the random moves, found a state that was over 0.1 eV lower at 5 of their 154 stable charges (3%), all in oxides.", "definitions": "Couplings are for H = S·A·I, with the state's whole spin S, and include the sign of the isotope's magnetic moment. The isotropic part a is the contact term. The axial part b is half of the dipolar principal value of largest size, so an axial tensor has a + 2b along its axis and a − b across it. At g = 2, 28.0 MHz splits a line by 1 mT. Vzz is the electric field gradient's principal value of largest size, and η is |Vxx − Vyy|/|Vzz|. In the methods other than HSE06, b and Vzz are from the principal values whose axes lie nearest to HSE06's. An atom's spin is the net spin, in electrons, of all the space that is nearer to it than to any other atom, so a vacancy's is shared among its neighbours. The parts by angular momentum are those within its PAW sphere, which misses much of a diffuse orbital and can take in some of a neighbour's. Places are in Å from the defect's middle. They and the axes are in the Cartesian frame of the primitive cell below. A small v is a vacancy.", "notes": ["In the search this charge was never the lowest, at any Fermi level in the gap, so it would be seen only out of equilibrium, as after light or irradiation."], "structure_in_HSE06": {"in_words": "One Ge lies 0.47 Å from a 3-fold site of N, with 1 N at 2.07 Å and 3 Si at 2.23 to 2.35 Å.", "atoms_as_element_x_y_z_spin": ["Ge 0.00 0.00 0.00 0.33", "N 0.01 0.03 2.07 0.00", "Si -0.15 -2.18 -0.46 0.03", "Si -1.74 1.33 -0.45 0.03", "Si 2.09 0.96 -0.48 0.15"]}, "spin_on_all_atoms_by_element": {"HSE06": {"Ge": 0.33, "N": 0.42, "Si": 0.24}, "DD-PBE0": {"Ge": 0.33, "N": 0.42, "Si": 0.24}, "r²SCAN": {"Ge": 0.32, "N": 0.46, "Si": 0.23}, "PBEsol": {"Ge": 0.3, "N": 0.47, "Si": 0.23}}, "isotopes": {"⁷³Ge": {"I": "9/2", "γ/2π_MHz/T": -1.49, "Q_barn": -0.19, "natural_abundance_percent": 7.73, "tests_on_radicals": {"with s-like spin": {"all_electron_a_in_HSE06_MHz": -209, "VASP's_error_percent": {"HSE06": -3, "r²SCAN": -4, "PBEsol": 0}}, "with pure p spin": {"all_electron_a_in_HSE06_MHz": -60.2, "VASP's_error_percent": {"HSE06": -12, "r²SCAN": -18, "PBEsol": 1}}, "VASP's_error_in_b_in_HSE06_percent": -1}}, "²⁹Si": {"I": "1/2", "γ/2π_MHz/T": -8.465, "natural_abundance_percent": 4.6832, "tests_on_radicals": {"with s-like spin": {"all_electron_a_in_HSE06_MHz": -416, "VASP's_error_percent": {"HSE06": 1, "r²SCAN": -5, "PBEsol": 2}}, "with pure p spin": {"all_electron_a_in_HSE06_MHz": -145, "VASP's_error_percent": {"HSE06": 3, "r²SCAN": -15, "PBEsol": 8}}, "VASP's_error_in_b_in_HSE06_percent": -1}}, "¹⁴N": {"I": "1", "γ/2π_MHz/T": 3.078, "Q_barn": 0.02044, "natural_abundance_percent": 99.632, "tests_on_radicals": {"with s-like spin": {"all_electron_a_in_HSE06_MHz": 127, "VASP's_error_percent": {"HSE06": 2, "r²SCAN": 13, "PBEsol": 5}}, "with pure p spin": {"all_electron_a_in_HSE06_MHz": 26.2, "VASP's_error_percent": {"HSE06": 6, "r²SCAN": 67, "PBEsol": 22}}, "VASP's_error_in_b_in_HSE06_percent": 3}}}, "about_the_shells": "No symmetry was imposed on the runs. The approximate point group has those of the crystal's operations that keep the nearby atoms within 0.07 Å (0.2 Å in a flexible network, if its bonds match), and the main spins and their couplings within 15%, in HSE06 or on a mesh if one was run. Spins and tensors are averaged over it, since the supercell and its k-point often have less symmetry than the defect. Where they split like nuclei by more than that, the group found is too low. A shell is the nuclei of one element that lie about as far from the defect's middle and whose principal values match within about 5% of the largest, by symmetry or by chance. Its values are their mean, and its place, neighbours and axis are those of one of them. Only the defect's own atoms, those with the most spin and the most strongly coupled are given, and none that lies nearly as close to the defect's image in the next cell. The values are for one frozen structure, whose spin can be gathered on fewer atoms than ESR finds. A real centre that hops or tunnels between like distortions shows their average, and one on another of the host's sites may differ.", "approximate_point_group": "C1", "shells": [{"nucleus": "⁷³Ge", "count": 1, "role": "the defect's own and the one with the most spin in HSE06", "place_Å": "0.00 0.00 0.00", "neighbours": "1 N at 2.07 Å and 3 Si at 2.23 to 2.35 Å", "spin_on_each_atom": {"HSE06": 0.334, "DD-PBE0": 0.333, "r²SCAN": 0.319, "PBEsol": 0.301}, "spin_in_its_sphere_in_HSE06": {"p": 0.253, "d": 0.007}, "isotropic_a_MHz": {"HSE06": 28.3, "DD-PBE0": 31.2, "PBEsol": 10.7}, "axial_b_MHz": {"HSE06": -27.1, "DD-PBE0": -27.2, "r²SCAN": -26.3, "PBEsol": -24.3}, "principal_values_in_HSE06_MHz": [56.0, 54.8, -25.9], "axis_of_b_in_HSE06": "0.91 0.40 -0.02", "quadrupole_coupling_eQVzz/h_MHz": {"HSE06": 169, "DD-PBE0": 169, "r²SCAN": 165, "PBEsol": 155}, "η_in_HSE06": 0.63}, {"nucleus": "²⁹Si", "count": 1, "place_Å": "2.09 0.96 -0.48", "from_the_nearest_atom_with_the_most_spin_Å": 2.35, "neighbours": "3 N at 1.68 to 1.70 Å and 1 Ge at 2.35 Å", "spin_on_each_atom": {"HSE06": 0.153, "DD-PBE0": 0.153, "r²SCAN": 0.141, "PBEsol": 0.134}, "spin_in_its_sphere_in_HSE06": {"s": 0.007, "p": 0.043, "d": 0.029}, "isotropic_a_MHz": {"HSE06": -58.5, "DD-PBE0": -58.8, "r²SCAN": -64.6, "PBEsol": -65.1}, "axial_b_MHz": {"HSE06": -17.9, "DD-PBE0": -18.0, "r²SCAN": -16.4, "PBEsol": -14.9}, "principal_values_in_HSE06_MHz": [-94.3, -41.2, -40.2], "axis_of_b_in_HSE06": "0.93 0.36 -0.06"}, {"nucleus": "¹⁴N", "count": 1, "place_Å": "1.54 2.55 -0.48", "from_the_nearest_atom_with_the_most_spin_Å": 3.02, "neighbours": "3 Si at 1.68 to 1.75 Å", "spin_on_each_atom": {"HSE06": 0.095, "DD-PBE0": 0.095, "r²SCAN": 0.097, "PBEsol": 0.094}, "spin_in_its_sphere_in_HSE06": {"s": 0.007, "p": 0.067}, "isotropic_a_MHz": {"HSE06": 18.7, "DD-PBE0": 18.7, "r²SCAN": 20.2, "PBEsol": 15.6}, "core's_part_of_a_in_HSE06_MHz": -4.95, "axial_b_MHz": {"HSE06": 5.19, "DD-PBE0": 5.19, "r²SCAN": 5.3, "PBEsol": 4.84}, "principal_values_in_HSE06_MHz": [29.1, 13.7, 13.4], "axis_of_b_in_HSE06": "0.66 0.75 -0.06", "quadrupole_coupling_eQVzz/h_MHz": {"HSE06": -1.68, "DD-PBE0": -1.69, "r²SCAN": -1.6, "PBEsol": -1.55}, "η_in_HSE06": 0.05}, {"nucleus": "¹⁴N", "count": 1, "place_Å": "2.62 0.35 1.01", "from_the_nearest_atom_with_the_most_spin_Å": 2.83, "neighbours": "3 Si at 1.70 to 1.75 Å", "spin_on_each_atom": {"HSE06": 0.101, "DD-PBE0": 0.101, "r²SCAN": 0.102, "PBEsol": 0.097}, "spin_in_its_sphere_in_HSE06": {"s": 0.006, "p": 0.071}, "isotropic_a_MHz": {"HSE06": 15.4, "DD-PBE0": 15.4, "r²SCAN": 17.3, "PBEsol": 11.9}, "core's_part_of_a_in_HSE06_MHz": -5.4, "axial_b_MHz": {"HSE06": 5.64, "DD-PBE0": 5.64, "r²SCAN": 5.75, "PBEsol": 5.16}, "principal_values_in_HSE06_MHz": [26.6, 9.83, 9.61], "axis_of_b_in_HSE06": "0.82 0.28 0.49", "quadrupole_coupling_eQVzz/h_MHz": {"HSE06": -1.8, "DD-PBE0": -1.81, "r²SCAN": -1.71, "PBEsol": -1.66}, "η_in_HSE06": 0.23}, {"nucleus": "²⁹Si", "count": 1, "place_Å": "-0.15 -2.18 -0.46", "from_the_nearest_atom_with_the_most_spin_Å": 2.23, "neighbours": "3 N at 1.69 to 1.72 Å and 1 Ge at 2.23 Å", "spin_on_each_atom": {"HSE06": 0.031, "DD-PBE0": 0.031, "r²SCAN": 0.027, "PBEsol": 0.028}, "spin_in_its_sphere_in_HSE06": {"s": 0.002, "p": 0.01, "d": 0.005}, "isotropic_a_MHz": {"HSE06": -17.4, "DD-PBE0": -17.7, "r²SCAN": -16.1, "PBEsol": -15.3}, "axial_b_MHz": {"HSE06": -4.34, "DD-PBE0": -4.39, "r²SCAN": -3.84, "PBEsol": -3.57}, "principal_values_in_HSE06_MHz": [-26.1, -13.2, -12.9], "axis_of_b_in_HSE06": "0.02 1.00 0.05"}, {"nucleus": "²⁹Si", "count": 1, "place_Å": "-1.74 1.33 -0.45", "from_the_nearest_atom_with_the_most_spin_Å": 2.23, "neighbours": "3 N at 1.70 to 1.71 Å and 1 Ge at 2.23 Å", "spin_on_each_atom": {"HSE06": 0.03, "DD-PBE0": 0.03, "r²SCAN": 0.026, "PBEsol": 0.028}, "spin_in_its_sphere_in_HSE06": {"s": 0.002, "p": 0.009, "d": 0.006}, "isotropic_a_MHz": {"HSE06": -13.6, "DD-PBE0": -13.9, "r²SCAN": -12.5, "PBEsol": -11.5}, "axial_b_MHz": {"HSE06": -4.4, "DD-PBE0": -4.45, "r²SCAN": -3.8, "PBEsol": -3.58}, "principal_values_in_HSE06_MHz": [-22.4, -9.46, -8.9], "axis_of_b_in_HSE06": "0.73 -0.67 0.15"}, {"nucleus": "¹⁴N", "count": 1, "place_Å": "-2.91 0.09 -0.48", "from_the_nearest_atom_with_the_most_spin_Å": 2.95, "neighbours": "3 Si at 1.71 to 1.74 Å", "spin_on_each_atom": {"HSE06": 0.074, "DD-PBE0": 0.074, "r²SCAN": 0.081, "PBEsol": 0.08}, "spin_in_its_sphere_in_HSE06": {"s": 0.005, "p": 0.051}, "isotropic_a_MHz": {"HSE06": 12.8, "DD-PBE0": 12.8, "r²SCAN": 14.6, "PBEsol": 10.8}, "core's_part_of_a_in_HSE06_MHz": -3.79, "axial_b_MHz": {"HSE06": 3.96, "DD-PBE0": 3.95, "r²SCAN": 4.35, "PBEsol": 4.06}, "principal_values_in_HSE06_MHz": [20.7, 8.93, 8.78], "axis_of_b_in_HSE06": "0.94 -0.32 0.08", "quadrupole_coupling_eQVzz/h_MHz": {"HSE06": -1.76, "DD-PBE0": -1.77, "r²SCAN": -1.65, "PBEsol": -1.58}, "η_in_HSE06": 0.16}, {"nucleus": "¹⁴N", "count": 1, "place_Å": "2.57 0.31 -1.95", "from_the_nearest_atom_with_the_most_spin_Å": 3.24, "neighbours": "3 Si at 1.68 to 1.75 Å", "spin_on_each_atom": {"HSE06": 0.043, "DD-PBE0": 0.043, "r²SCAN": 0.044, "PBEsol": 0.043}, "spin_in_its_sphere_in_HSE06": {"s": 0.003, "p": 0.03}, "isotropic_a_MHz": {"HSE06": 6.11, "DD-PBE0": 6.13, "r²SCAN": 7.02, "PBEsol": 4.56}, "core's_part_of_a_in_HSE06_MHz": -2.29, "axial_b_MHz": {"HSE06": 2.47, "DD-PBE0": 2.47, "r²SCAN": 2.51, "PBEsol": 2.28}, "principal_values_in_HSE06_MHz": [11.0, 3.73, 3.56], "axis_of_b_in_HSE06": "0.80 0.31 -0.51", "quadrupole_coupling_eQVzz/h_MHz": {"HSE06": -2.0, "DD-PBE0": -2.01, "r²SCAN": -1.9, "PBEsol": -1.85}, "η_in_HSE06": 0.23}], "agreement_between_methods": {"about": "Each is against HSE06. The overlap is 1 − Σ|s − s′|/Σ(|s| + |s′|) over all atoms, and is 1 where their spins are the same. The counts and the mean are over the shells above that have a principal value of 5 MHz or more in HSE06, and the mean is of the changes' sizes, in the principal value whose axis lies nearest to that of HSE06's largest. DD-PBE0 has nearly HSE06's share of exact exchange in this host, so their agreement is little test.", "DD-PBE0": {"overlap_of_the_atoms'_spins": 1.0, "shells_with_the_same_sign_of_a": "8 of 8", "same_strongest_shell": true, "mean_change_in_the_largest_principal_value_percent": 1}, "r²SCAN": {"overlap_of_the_atoms'_spins": 0.97, "shells_with_the_same_sign_of_a": "8 of 8", "same_strongest_shell": true, "mean_change_in_the_largest_principal_value_percent": 9}, "PBEsol": {"overlap_of_the_atoms'_spins": 0.94, "shells_with_the_same_sign_of_a": "8 of 8", "same_strongest_shell": true, "mean_change_in_the_largest_principal_value_percent": 16}}, "host_crystal": {"space_group": "P6_3/m", "primitive_cell_Å": ["0.0000 0.0000 -2.9061", "3.8027 -6.5865 0.0000", "-7.6055 0.0000 0.0000"], "supercell_matrix": [[0, 2, 1], [0, 1, -1], [-4, -1, 0]], "nearest_image_Å": 13.2}, "run_times": ["a rough start in PBEsol or PBEsol+U, an HSE06 relaxation, and the couplings in HSE06 and then in the three other methods, in VASP (168 atoms): 3,448 s on 16 vCPUs (AMD EPYC)."]}